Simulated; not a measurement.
{"formula": "Ag2PO3F", "space_group": "C2/c", "property": "surface energy and band edges", "of": {"face": "(1 0 0)", "termination": "O (out of OF), with P at 1.41 Å, O at 1.51 Å, F (out of OF) at 1.76 Å and Ag at 2.05 Å beneath it as cut"}, "method": {"name": "r²SCAN on a slab, with HSE06 for the band edges that are marked so", "program": "dft", "known_error": "In our tests on ten faces, ionisation energies were on average 0.4 eV off in HSE06 and 0.8 in r²SCAN, and up to 1.1 and 1.7 too low (MgO), and seven faces' affinities 0.3 and 0.4 eV off on average, and up to 0.9 and 1.2; the surface energy is untested."}, "notes": ["The cut isn't flat, but goes round some atoms.", "The cut breaks 19.8 Ag–O (2.36 to 2.46 Å) bonds per nm², for the two new faces together.", "The slab is bare and stoichiometric. A learned potential (PET-OMat) chose its cut and starting positions, from which r²SCAN relaxed it, with its middle held. A reconstruction may have been missed.", "The remaining notes are on the crystal's structure and ground state.", "r²SCAN puts Cu's and Ag's filled d levels too high, so such a compound's gap is typically 0.8 to 1.5 eV too narrow, and can close."], "caution": "Some of these results are doubtful; see the notes after them.", "structure": {"cell": {"a": 9.35, "b": 5.446, "c": 14.825, "beta": 84.83}, "sites": [["Ag", "4a", 0, 0, 0], ["Ag", "4e", 0, 0.0336, 0.25], ["Ag", "8f", 0.1255, 0.4466, 0.6768], ["P", "8f", 0.1947, 0.4506, 0.883], ["O", "8f", 0.0802, 0.2547, 0.8751], ["O", "8f", 0.1539, 0.1491, 0.1146], ["O", "8f", 0.1839, 0.3364, 0.3176], ["F", "8f", 0.1571, 0.4339, 0.4805]], "relaxed_in": "r²SCAN", "starting_structure": "a measured one from the Crystallography Open Database", "slab": {"atoms": 140, "thickness_A": 23.3, "surface_cell": {"a": 5.45, "b": 14.83, "gamma": 90.0}}}, "values": {"surface_energy_J_per_m2": 0.53, "ionisation_energy_eV": 7.31, "electron_affinity_eV": 5.92, "ionisation_energy_hse06_eV": 8.27, "electron_affinity_hse06_eV": 5.6, "gap_at_face_eV": 1.39, "tensile_surface_stress_averaged_over_directions_N_per_m": -0.3, "outer_atoms_move_out_from_slab_middle_A": {"O": -0.83}}, "ground_state": {"method": "r²SCAN", "program": "dft", "energy_above_hull_meV_per_atom": 4, "magnetic_order": "none"}, "notes_on_the_results": {"notes": ["Relaxing moves F atoms by up to 2.0 Å, so the values are of a face that has rearranged, and may no longer end as it was cut."]}, "run_times": {"this_property": ["The learned potential PET-OMat, first guess at the structure, which DFT may not use (28 atoms): 11 s on 4 vCPUs (Intel Xeon).", "The learned potential PET-OMat, screening and relaxations of candidate slabs, 4 runs: from 3.6 min (at most 128 atoms, 1 face) to 16 min (at most 128 atoms, 14 faces) on 16 vCPUs (AMD EPYC), summing to 33 min.", "r²SCAN relaxation in a fixed cell, 6 runs (6 k-points, cell with vacuum): from 71 s (56 atoms, 11 steps) to 4.5 min (140 atoms, 6 steps) on 16 vCPUs (Intel Xeon), summing to 13 min.", "r²SCAN single point, 10 runs: from 19 s (56 atoms, 24 k-points) to 2.9 min (140 atoms, 8 k-points, cell with vacuum) on 16 vCPUs (Intel Xeon), summing to 10 min.", "r²SCAN single point (28 atoms, 48 k-points): 47 s on 4 vCPUs (Intel Xeon).", "r²SCAN single point with band energies, 2 runs (cell with vacuum): 3.7 min (112 atoms, 12 k-points, bands at 22 k-points) and 6.2 min (140 atoms, 8 k-points, bands at 18 k-points) on 16 vCPUs (Intel Xeon).", "r²SCAN single point with band energies, 2 runs (28 atoms, bands at 1 k-point): 22 s (30 k-points) and 27 s (42 k-points) on 4 vCPUs (Intel Xeon).", "HSE06 single point with band energies (28 atoms, 42 k-points, bands at 2 k-points): 70 s on 16 vCPUs (AMD EPYC).", "HSE06 single point, 2 runs (cell with vacuum): 4.0 min (56 atoms, 6 k-points) and 7.9 min (84 atoms, 3 k-points) on 16 vCPUs (Intel Xeon).", "Together these used 21 vCPU-hours.", "These runs were for 4 cuts of its faces together."]}}